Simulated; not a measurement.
{"formula": "C5H15B10IO2", "space_group": "P-1", "property": "relaxed structure and formation energy", "method": {"name": "r²SCAN+rVV10", "program": "dft", "known_error": "On molecular and organic crystals with hydrogen in our tests, none with a Hubbard U, it put 14 formation energies 0.1 eV per atom below their measured enthalpies, and made volumes 5% too small, on average. Its competing phases and elements may have used any of our builds. Put on one zero, their energies agreed within 0.13 meV per atom in nine of ten, but about one magnetic run in fifty ended in another state."}, "notes": ["The values with spin–orbit coupling rest on a further run, with no atom moved. All the others leave it out.", "The hull is built from a list of measured and predicted phases of these elements, in the same method. Most of those were relaxed by a learned potential and then loosely by DFT, which in a few left the potential's cell as it was.", "The formation energy leaves out zero-point energy, which matters with so much hydrogen.", "The cohesive energy is relative to free atoms, and not to free molecules.", "An organic compound can lie far above the hull and still keep, since its bonds change only over high barriers.", "The groups are judged by their atoms' distances, and leave out bonds to metals.", "A label such as C1 counts that element's sites, in the structure's order.", "Our list of phases has no other structure of this formula, so none was compared.", "In a crystal of molecules, the gap in r²SCAN+rVV10 was typically 35 to 45% narrower than by G₀W₀ in our tests.", "With spin–orbit coupling a gap in r²SCAN+rVV10 is usually too narrow, so it needn't be nearer the real one than the gap without."], "structure": {"cell": {"a": 6.444, "b": 10.5, "c": 10.883, "alpha": 66.07, "beta": 88.82, "gamma": 80.28}, "sites": [["C", "2i", 0.0584, 0.0539, 0.3259], ["C", "2i", 0.1563, 0.8555, 0.7129], ["C", "2i", 0.2582, 0.4708, 0.7982], ["C", "2i", 0.2947, 0.6125, 0.791], ["C", "2i", 0.4326, 0.3374, 0.8941], ["H", "2i", 0.0787, 0.8066, 0.0136], ["H", "2i", 0.0469, 0.9457, 0.3422], ["H", "2i", 0.0928, 0.72, 0.3196], ["H", "2i", 0.1339, 0.4872, 0.2061], ["H", "2i", 0.1228, 0.0524, 0.4184], ["H", "2i", 0.1307, 0.5442, 0.5612], ["H", "2i", 0.1672, 0.4035, 0.0372], ["H", "2i", 0.1677, 0.0925, 0.2469], ["H", "2i", 0.2203, 0.8453, 0.809], ["H", "2i", 0.2332, 0.0311, 0.8632], ["H", "2i", 0.2706, 0.8935, 0.637], ["H", "2i", 0.345, 0.8566, 0.1487], ["H", "2i", 0.3956, 0.1143, 0.0852], ["H", "2i", 0.422, 0.5472, 0.3316], ["H", "2i", 0.448, 0.6341, 0.0584], ["B", "2i", 0.0153, 0.4255, 0.8049], ["B", "2i", 0.0476, 0.2946, 0.7394], ["B", "2i", 0.0559, 0.244, 0.917], ["B", "2i", 0.1729, 0.4448, 0.6649], ["B", "2i", 0.1859, 0.3607, 0.9522], ["B", "2i", 0.2383, 0.1495, 0.8455], ["B", "2i", 0.3114, 0.274, 0.6903], ["B", "2i", 0.3255, 0.1915, 0.9757], ["B", "2i", 0.4435, 0.3909, 0.7238], ["B", "2i", 0.4826, 0.2092, 0.8362], ["O", "2i", 0.1365, 0.7138, 0.7254], ["O", "2i", 0.4502, 0.6244, 0.8428], ["I", "2i", 0.3962, 0.2189, 0.5209]], "relaxed_in": "r²SCAN+rVV10", "before_relaxation": {"source": "a measured one from the Crystallography Open Database", "space_group": "P-1", "cell": {"a": 6.572, "b": 10.545, "c": 11.108, "alpha": 67.19, "beta": 88.54, "gamma": 80.28}, "sites": [["C", "2i", 0.0592, 0.0635, 0.3204], ["C", "2i", 0.1514, 0.8519, 0.7166], ["C", "2i", 0.2591, 0.47, 0.798], ["C", "2i", 0.293, 0.6116, 0.7928], ["C", "2i", 0.4298, 0.3388, 0.8902], ["H", "2i", 0.051, 0.8, 0.028], ["H", "2i", 0.055, 0.974, 0.325], ["H", "2i", 0.064, 0.718, 0.315], ["H", "2i", 0.108, 0.502, 0.207], ["H", "2i", 0.111, 0.07, 0.393], ["H", "2i", 0.138, 0.534, 0.574], ["H", "2i", 0.164, 0.4, 0.02], ["H", "2i", 0.165, 0.092, 0.261], ["H", "2i", 0.193, 0.84, 0.804], ["H", "2i", 0.237, 0.044, 0.85], ["H", "2i", 0.246, 0.882, 0.653], ["H", "2i", 0.362, 0.847, 0.155], ["H", "2i", 0.389, 0.127, 0.061], ["H", "2i", 0.447, 0.553, 0.323], ["H", "2i", 0.47, 0.637, 0.071], ["B", "2i", 0.0209, 0.4247, 0.8032], ["B", "2i", 0.0541, 0.2948, 0.7369], ["B", "2i", 0.0601, 0.2452, 0.9104], ["B", "2i", 0.1774, 0.4435, 0.6662], ["B", "2i", 0.1864, 0.3618, 0.9472], ["B", "2i", 0.2415, 0.1519, 0.8389], ["B", "2i", 0.3151, 0.2746, 0.6889], ["B", "2i", 0.3241, 0.194, 0.9681], ["B", "2i", 0.4432, 0.3912, 0.7233], ["B", "2i", 0.4808, 0.2113, 0.8316], ["O", "2i", 0.1384, 0.7096, 0.7276], ["O", "2i", 0.4398, 0.6251, 0.8445], ["I", "2i", 0.4004, 0.2195, 0.5232]]}}, "values": {"formation_energy_eV_per_atom": -0.234, "energy_above_hull_meV_per_atom": 225, "cohesive_energy_eV_per_atom": 4.59, "band_gap_eV": 4.16, "gap_is_direct": true, "least_direct_gap_eV": 4.16, "density_g_per_cm3": 1.72, "volume_Å3_per_atom": 10.04, "magnetic_order": "none", "formation_energy_with_spin_orbit_eV_per_atom": -0.234, "band_gap_with_spin_orbit_eV": 3.91, "least_direct_gap_with_spin_orbit_eV": 3.93, "covalent_groups_of_non_metals_per_formula_unit": {"C5H15B10IO2": 1}, "dimensions_of_bonding": 0, "is_polar": false, "nearest_neighbours_Å": {"C–H": 1.08, "H–B": 1.18, "C–O": 1.21, "C–C": 1.5, "B–B": 1.76, "B–I": 2.18}, "neighbours": {"C1": "3 H at 1.09 Å and 1 C at 1.50 Å", "C2": "2 H at 1.09 Å (108° apart), 1 O at 1.47 Å and 1 C at 1.50 Å (O–C–C 108°)", "C3": "2 C at 1.52 and 1.63 Å and 4 B (2 at 1.70, 1 at 1.71 and 1 at 1.72 Å)", "C4": "2 O at 1.21 and 1.31 Å (127° apart) and 1 C at 1.52 Å", "C5": "1 H at 1.08 Å, 1 C at 1.63 Å and 4 B (1 at 1.68, 1 at 1.69 and 2 at 1.71 Å)", "H1, H3, H4, H6, H7, H10, H12, H13 and H14": "1 B at 1.18 to 1.19 Å", "H2, H5, H8, H9, H11 and H15": "1 C at 1.08 to 1.09 Å", "B1, B4, B8 and B10": "1 H at 1.18 Å, 1 C at 1.68 to 1.70 Å and 4 B at 1.77 to 1.79 Å", "B2, B3 and B6": "1 H at 1.18 to 1.19 Å and 5 B at 1.76 to 1.78 Å", "B5 and B9": "1 H at 1.18 Å, 2 C at 1.71 to 1.72 Å and 3 B at 1.76 to 1.79 Å", "B7": "5 B (1 at 1.76, 1 at 1.77 and 3 at 1.78 Å) and 1 I at 2.18 Å", "O1": "2 C at 1.31 and 1.47 Å (115° apart)", "O2": "1 C at 1.21 Å", "I": "1 B at 2.18 Å"}, "lowest_mixture_of_other_formulas": [{"formula": "CH4", "space_group": "I-43m", "share_of_atoms": 0.568, "formation_energy_eV_per_atom": -0.258, "structure_is_from": "the Materials Project"}, {"formula": "B6O", "space_group": "R-3m", "share_of_atoms": 0.331, "formation_energy_eV_per_atom": -0.763, "structure_is_from": "the Materials Project"}, {"formula": "BI3", "space_group": "P6_3/m", "share_of_atoms": 0.04, "formation_energy_eV_per_atom": -0.069, "structure_is_from": "the Materials Project"}, {"formula": "C", "share_of_atoms": 0.038}, {"formula": "B2O3", "space_group": "Cmc2_1", "share_of_atoms": 0.022, "formation_energy_eV_per_atom": -2.582, "structure_is_from": "the Materials Project"}], "energy_above_that_mixture_meV_per_atom": 225}, "measured": ["Measured at 173 K: a = 6.572 Å, b = 10.545 Å, c = 11.108 Å, α = 67.19°, β = 88.54° and γ = 80.28° (Inorganic Chemistry, 2012; COD 4328434). The relaxed volume is 5.2% smaller. In the measured cell, the relaxed fractional coordinates put every atom but H within 0.10 Å of its measured place, and every H within 0.30 Å. A measured place of H is often rough, above all where it was found with X-rays, which hardly see H and put it too near the atom that it is bonded to.", "Measured: volume 10.59 Å³/atom (173 K, diffraction)."], "notes_on_the_results": {"notes": ["DFT reaches this structure both by itself and after a learned potential has taken the relaxation's first steps. No distortion of lower symmetry was looked for, except any that an order of spins or orbitals brings, so the crystal may be unstable against one.", "Its volume ends 5% smaller than in the measured structure from which it began. The calculation leaves out thermal and zero-point expansion.", "The strongest bonds, judged by their lengths, form separate C₅H₁₅B₁₀O₂I groups, and the shortest contact between those is H–H at 2.23 Å. Between atoms other than H it is C–O at 3.17 Å.", "The formation energy is relative to graphite, H₂ molecules, α-rhombohedral B, O₂ molecules and solid I₂.", "No moments survive from a start with parallel spins.", "The band gap is direct, at the zone-boundary point k = (0.5, 0.5, 0.5). Here k is in the reciprocal axes of the conventional cell."]}, "run_times": {"relaxation_and_ground_state": ["The learned potential PET-MAD, first guess at the structure, which DFT may not use (66 atoms): 42 s on 4 vCPUs (AMD EPYC).", "r²SCAN+rVV10 single point, 3 runs (66 atoms): from 8 s (12 k-points) to 14 s (18 k-points, spin-polarised) on 16 vCPUs (AMD EPYC), summing to 34 s.", "r²SCAN+rVV10 relaxation, 5 runs (66 atoms): from 11 s (16 k-points, 2 steps) to 29 s (12 k-points, 12 steps) on 16 vCPUs (AMD EPYC), summing to 99 s.", "r²SCAN+rVV10 single point with band energies, 2 runs (66 atoms, 16 k-points): 27 s (bands at 62 k-points) and 30 s (bands at 82 k-points) on 16 vCPUs (AMD EPYC).", "r²SCAN+rVV10+SOC single point with band energies, 2 runs (66 atoms, 12 k-points): 26 s (bands at 12 k-points) and 35 s (with a search for the band edges over many further k-points) on 16 vCPUs (AMD EPYC).", "Together these used 70 vCPU-minutes."]}}